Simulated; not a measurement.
{"formula": "BaNdInO4", "space_group": "P2_1/c", "property": "surface energy and band edges", "of": {"face": "(1 0 -1)", "termination": "O, with O at 0.20 Å and BaInO at 0.68 Å beneath it as cut"}, "method": {"name": "r²SCAN on a slab, with HSE06 for the band edges that are marked so", "program": "our DFT code", "known_error": "In our tests on ten faces, ionisation energies were on average 0.4 eV off in HSE06 and 0.8 in r²SCAN, and up to 1.1 and 1.7 too low (MgO), and seven faces' affinities 0.3 and 0.4 eV off on average, and up to 0.9 and 1.2; the surface energy is untested."}, "notes": ["The band edges are the crystal's own, and leave out the face's states in the gap.", "The band edges leave out the 4f levels of Nd, which may really lie in the gap and set the ionisation energy or the affinity.", "The slab is bare and stoichiometric. A learned potential (PET-OMat) chose its cut and starting positions, from which r²SCAN relaxed it, with its middle held. A reconstruction may have been missed.", "The remaining notes are on the crystal's structure and ground state.", "Nd is calculated as trivalent, with its 4f electrons held in the core, so their moment and levels are left out. Its PAW file is pslibrary's, regenerated with an added f projector that was set by agreement with VASP.", "The gap in r²SCAN is usually too narrow, but the 4f levels that are left out, above all Pr's and Tb's, can really lie inside a wide gap, and make the real one narrower still."], "caution": "Some of these results are doubtful; see the notes after them.", "values": {"surface_energy_J_per_m2": 1.23, "ionisation_energy_eV": 5.52, "electron_affinity_eV": 2.15, "ionisation_energy_hse06_eV": 6.11, "electron_affinity_hse06_eV": 1.93, "gap_at_face_eV": 2.63, "filled_surface_states_above_valence_top_eV": 0.19, "empty_surface_states_below_conduction_bottom_eV": 0.55, "tensile_surface_stress_averaged_over_directions_N_per_m": -0.7, "outer_atoms_move_out_from_slab_middle_A": {"O": -0.05}}, "structure": {"cell": {"a": 9.132, "b": 6.081, "c": 8.291, "beta": 103.38}, "sites": [["Ba", "4e", 0.1465, 0.2486, 0.0288], ["Nd", "4e", 0.4525, 0.7475, 0.6068], ["In", "4e", 0.1678, 0.7443, 0.2938], ["O", "4e", 0.0141, 0.0137, 0.2273], ["O", "4e", 0.1819, 0.6928, 0.0475], ["O", "4e", 0.3492, 0.0075, 0.8753], ["O", "4e", 0.3865, 0.5471, 0.831]], "relaxed_in": "r²SCAN", "starting_structure": "a measured one from the Crystallography Open Database", "slab": {"atoms": 84, "thickness_A": 20.4, "surface_cell": {"a": 6.08, "b": 10.82, "gamma": 90.0}}}, "ground_state": {"method": "r²SCAN", "program": "our DFT code", "energy_above_hull_meV_per_atom": 0, "magnetic_order_without_4f_moments": "none"}, "notes_on_the_results": {"notes": ["Relaxing forms new Ba–O bonds of 2.52 Å in place of severed ones.", "The surface stress isn't converged with thickness: a thinner slab gives -0.9 N/m.", "The cut breaks 9.1 Ba–O (2.67 to 3.20 Å), 9.1 Nd–O (2.30 to 3.05 Å) and 6.1 In–O (2.10 to 2.33 Å) bonds per nm², besides 6.1 Ba–O (3.38 to 3.53 Å) contacts, for the two new faces together."]}, "run_times": {"this_property": ["The learned potential PET-OMat, first guess at the structure, which DFT may not use (28 atoms): 9 s on 4 vCPUs (Intel Xeon).", "The learned potential PET-OMat, screening and relaxations of candidate slabs, 5 runs: from 76 s (at most 128 atoms, 1 face) to 7.4 min (at most 128 atoms, 14 faces) on 16 vCPUs, summing to 16 min.", "Our DFT code, r²SCAN relaxation in a fixed cell, 7 runs (6 k-points, cell with vacuum): from 19 s (56 atoms, 8 steps) to 64 s (56 atoms, 9 steps) on 16 vCPUs, summing to 5.3 min.", "Our DFT code, r²SCAN single point, 8 runs (cell with vacuum): from 13 s (56 atoms, 4 k-points) to 2.2 min (84 atoms, 8 k-points) on 16 vCPUs, summing to 7.3 min.", "Our DFT code, r²SCAN single point, 5 runs: from 15 s (28 atoms, 36 k-points) to 4.7 min (56 atoms, 4 k-points, cell with vacuum) on 4 vCPUs (Intel Xeon), summing to 11 min.", "Our DFT code, r²SCAN single point with band energies, 3 runs (84 atoms, cell with vacuum): from 55 s (8 k-points, bands at 17 k-points) to 2.5 min (12 k-points, bands at 14 k-points) on 16 vCPUs, summing to 5.9 min.", "Our DFT code, r²SCAN single point with band energies, 2 runs (28 atoms, bands at 1 k-point): 28 s (12 k-points) and 31 s (18 k-points) on 4 vCPUs (Intel Xeon).", "Our DFT code, HSE06 single point with band energies (28 atoms, 12 k-points, bands at 2 k-points): 2.7 min on 16 vCPUs (Intel Xeon).", "Our DFT code, HSE06 single point, 3 runs (56 atoms, 4 k-points, cell with vacuum): 1.7 to 2.4 h each on 16 vCPUs (Intel Xeon), summing to 6.0 h.", "Together these used 107 vCPU-hours.", "These runs were for 4 cuts of its faces together."]}}